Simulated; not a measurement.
{"formula": "BiGaSe", "space_group": "P3m1", "property": "one free layer's structure and bands, and the energy to peel it off the crystal", "method": {"name": "r²SCAN+rVV10", "program": "dft", "known_error": "In our tests its exfoliation energies lay within the wide scatter of measurements for three crystals and 35% under the one measurement for a fourth, and of gapless layers only graphene has been compared, whose work function it put 0.3 eV too low."}, "notes": ["The layer is polar, so its work functions are for its lower face and then its upper one, by the heights in its structure.", "The layer's values leave out spin–orbit coupling.", "The layer was relaxed with about 14 Å of vacuum between its images, keeping its symmetry, and wasn't tested for distortions or unstable vibrations. Its cell is converged to about 0.3% by its stress, with any steps made between relaxations in fixed cells.", "The space group and the ground state are the bulk crystal's, as are the sizes of the errors in the later notes, though their warnings about the method hold for the layer too."], "caution": "Some of these results are doubtful; see the notes after them.", "structure": {"free_layer": {"layer_group_in_its_standard_setting": "p3m1", "cell": {"a": 3.616, "b": 3.616, "gamma": 120.0}, "columns": ["element", "x", "y", "height_Å"], "atoms": [["Bi", 0.6667, 0.3333, 1.963], ["Ga", 0.6667, 0.3333, -0.742], ["Se", 0.3333, 0.6667, -1.963]], "relaxed_in": "r²SCAN+rVV10"}, "bulk_crystal": {"cell": {"a": 3.616, "c": 7.4}, "sites": [["Bi", "1a", 0, 0, 0], ["Ga", "1a", 0, 0, 0.3661], ["Se", "1b", "1/3", "2/3", 0.5341]], "relaxed_in": "r²SCAN+rVV10", "starting_structure": "a calculated one from the Alexandria database"}}, "values": {"exfoliation_energy_meV_per_Å2": 21.2, "exfoliation_energy_meV_per_atom": 80, "layer_band_gap_eV": 0.0, "layer_states_at_fermi_level_per_eV_per_atom": 0.15, "layer_work_function_eV": [5.03, 4.11], "layer_step_in_vacuum_level_eV": 0.92, "layer_magnetic_order": "none", "layer_thickness_between_outermost_nuclei_Å": 3.93, "layer_strain_when_freed_percent": 0.0, "layer_spacing_in_the_crystal_Å": 7.4, "shortest_contact_between_layers_Å": 4.03}, "ground_state": {"method": "r²SCAN+rVV10", "program": "dft", "energy_above_hull_meV_per_atom": 76, "magnetic_order": "none"}, "notes_on_the_results": {"notes": ["The shortest contact between the crystal's layers is Bi–Se, which may be partly a chemical bond, unlike those in the van der Waals crystals of our tests.", "The remaining notes are on the crystal's structure and ground state.", "The crystal's relaxation began in space group Cm with 3 atoms in the primitive cell, and ended within 0.03 Å of the higher symmetry of space group P3m1."]}, "run_times": {"this_property": ["r²SCAN+rVV10 single point, 4 runs (3 atoms, 2,025 k-points): 10 to 29 s each on 16 vCPUs, summing to 66 s.", "r²SCAN+rVV10 single point, 2 runs (3 atoms, 225 k-points, cell with vacuum): 7 to 11 s each on 4 vCPUs (AMD EPYC).", "r²SCAN+rVV10 relaxation in a fixed cell, 2 runs (3 atoms, 225 k-points, cell with vacuum, 5 steps): 8 to 9 s each on 4 vCPUs (AMD EPYC).", "r²SCAN+rVV10 single point with band energies (3 atoms, 225 k-points, bands at 115 k-points, cell with vacuum): 14 s on 4 vCPUs (AMD EPYC).", "Together these used 21 vCPU-minutes."]}}